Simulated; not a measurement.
{"formula": "Sr2NiMoO6", "space_group": "I4/m", "property": "electric field gradients and quadrupole couplings", "method": {"name": "r²SCAN+U (U = 2.4 eV on Ni and 2.7 eV on Mo)", "program": "our DFT code", "known_error": "In our tests on 74 crystals, none a known magnet or with a U, 83 quadrupole couplings lay typically 10% from the measured ones, but small ones can be far off, and in four salts with nearly degenerate d orbitals Fe's Mössbauer splittings were mostly 1.6 to 3 times too large."}, "notes": ["The gradients are for atoms at rest. Vzz is the tensor's principal value of largest size. A coupling is the size of eQVzz/h, for the isotope's tabulated quadrupole moment Q (Stone, IAEA, INDC(NDS)-0833, 2021). A site's number counts its element's sites in the structure's order.", "The gradient at Ni is less sure than the known error says. In our repeats of gradients over 0.3 × 10²¹ V/m² that passed our other checks, our DFT code's and VASP's sizes differed by over a quarter at 17 of 48 sites of Ni and 12 of 44 of Ir, against 4% of all others.", "The gradients are those of the magnetic state, whose order, uneven filling of the orbitals or slight distortion can give a site a gradient or an asymmetry that the structure's symmetry forbids. Where it makes a site's atoms differ, the largest is given. An NQR line leaves out the hyperfine field of that order, which would split it.", "The remaining notes are on the crystal's structure and ground state.", "In our tests on oxides of divalent Mn or Ni, the gap in r²SCAN with a U was mostly too narrow, by up to 1.8 eV.", "r²SCAN+U can choose the wrong magnetic order, or give one to a crystal that really has none."], "values": {"sites": {"Sr": {"Vzz_1e21_V_per_m2": -3.5, "asymmetry": 0.0, "isotope": "87Sr", "quadrupole_coupling_size_MHz": 25.8, "highest_NQR_line_MHz": 4.31}, "Ni": {"Vzz_1e21_V_per_m2": 0.61, "asymmetry": 0.01, "isotope": "61Ni", "quadrupole_coupling_size_MHz": 2.37, "highest_NQR_line_MHz": 1.19}, "Mo": {"Vzz_1e21_V_per_m2": 1.26, "asymmetry": 0.11, "isotope": "95Mo", "quadrupole_coupling_size_MHz": 0.67, "highest_NQR_line_MHz": 0.201}, "O1": {"Vzz_1e21_V_per_m2": 2.86, "asymmetry": 0.0, "Vzz_axis": "along c (along its bonds to Mo and Ni)", "isotope": "17O", "quadrupole_coupling_size_MHz": 1.77, "highest_NQR_line_MHz": 0.531}, "O2": {"Vzz_1e21_V_per_m2": 2.97, "asymmetry": 0.12, "Vzz_axis": "at right angles to c (towards a neighbouring Ni)", "isotope": "17O", "quadrupole_coupling_size_MHz": 1.84, "highest_NQR_line_MHz": 0.549}}}, "structure": {"cell": {"a": 5.541, "c": 7.948}, "sites": [["Sr", "4d", 0, 0.5, 0.25], ["Ni", "2a", 0, 0, 0], ["Mo", "2b", 0, 0, 0.5], ["O", "4e", 0, 0, 0.2589], ["O", "8h", 0.2228, 0.2949, 0]], "relaxed_in": "r²SCAN+U (U = 2.4 eV on Ni and 2.7 eV on Mo)", "starting_structure": "a measured one from the Crystallography Open Database"}, "ground_state": {"method": "r²SCAN+U", "program": "our DFT code", "energy_above_hull_meV_per_atom": 0, "magnetic_order": "antiferromagnetic"}, "notes_on_the_results": {"notes": ["By Löwdin's projections, O1's p orbital along the axis of Vzz holds 1.62 electrons, and the two across it 1.68 each on average; O2's p orbital along the axis of Vzz holds 1.62 electrons, and the two across it 1.67 each on average. These counts move charge from anions to cations, so they compare only between sites with like neighbours, and to about 0.03 electron. So small an imbalance says little about the gradient."]}, "run_times": {"this_property": ["Our DFT code, r²SCAN+U single point with electric field gradients (20 atoms, 256 k-points, spin-polarised): 57 s on 16 vCPUs (AMD EPYC).", "Our DFT code, r²SCAN+U single point (20 atoms, 256 k-points, spin-polarised): 50 s on 16 vCPUs (AMD EPYC).", "Together these used 29 vCPU-minutes."]}}